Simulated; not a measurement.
{"formula": "InAl3N4", "space_group": "Cm", "property": "refractive index and optical absorption", "method": {"name": "r²SCAN by independent particles, moved to HSE06's gap, without excitons, local fields, phonons or spin–orbit coupling", "program": "dft", "known_error": "In our tests on 54 crystals with direct gaps over 1.2 eV, it missed the refractive index measured below the gap by 3% on average, while Abbe numbers were about a quarter too high, and absorption near the edge was often only half the measured."}, "notes": ["The onsets share the error of HSE06's gap. In our tests on 150 semiconductors to which it gave 1 to 4 eV, HSE06 missed the measured gap by 0.3 eV on average, and was up to about 1 eV too narrow in ionic ones.", "The remaining notes are on the crystal's structure and ground state.", "The gap in r²SCAN is typically 20 to 30% too narrow, by our tests."], "values": {"refractive_index_at_long_wavelengths": 2.12, "electronic_permittivity": 4.51, "refractive_index_at_589_nm": 2.18, "refractive_index_at_589_nm_by_polarisation": {"along b": 2.14, "at 17° from c": 2.17, "at 45° from a": 2.22}, "birefringence_at_long_wavelengths": 0.068, "birefringence_at_589_nm": 0.078, "abbe_number": 27, "onset_of_direct_absorption_at_1_per_μm_eV": 3.62, "onset_above_band_gap_eV": 0.12, "onset_of_direct_absorption_at_10_per_μm_eV": 4.61, "direct_absorption_at_589_nm_per_μm": 0, "efficiency_of_an_ideal_solar_cell_0.5_μm_thick_by_direct_absorption_percent": 0.9}, "structure": {"cell": {"a": 11.774, "b": 3.202, "c": 5.575, "beta": 117.84}, "sites": [["In", "2a", 0, 0, 0], ["Al", "2a", 0.2443, 0, 0.5813], ["Al", "2a", 0.4968, 0, 0.5036], ["Al", "2a", 0.7546, 0, 0.0932], ["N", "2a", 0.2037, 0, 0.2049], ["N", "2a", 0.4232, 0, 0.734], ["N", "2a", 0.6861, 0, 0.6944], ["N", "2a", 0.9375, 0, 0.2983]], "relaxed_in": "r²SCAN", "starting_structure": "an ordered model of a disordered alloy, made by putting other elements into a structure from the Materials Project or the Crystallography Open Database and relaxing it with the learned potential PET-OMat"}, "ground_state": {"method": "r²SCAN", "program": "dft", "energy_above_hull_meV_per_atom": 85, "magnetic_order": "none"}, "notes_on_the_results": {"notes": ["Every transition is moved up by 0.76 eV, which makes the least direct gap 3.50 eV, as in HSE06. That is also its band gap.", "The transition across r²SCAN's least direct gap, at Γ, is allowed: its Kane energy 2|p|²/m is 2.24 eV, as a mean over polarisations.", "Some polarisation reaches 1 per μm at 3.52 eV, and at 3.83 eV all of them do, a spread of 0.31 eV. The first polarisation lies along b and the last at 30° from c, 90° apart.", "Up to 11 eV, the mean ε₂, smoothed, has a peak of 6.4 at 8.6 eV."]}, "run_times": {"this_property": ["HSE06 single point with band energies (8 atoms, 108 k-points, bands at 2 k-points): 16 s on 16 vCPUs (AMD EPYC).", "r²SCAN single point with independent-particle optics, 2 runs (8 atoms, 200 k-points): 11 s (1 k-point for the optics, 13 empty bands) and 89 s (22 empty bands) on 4 vCPUs (AMD EPYC).", "Together these used 11 vCPU-minutes."]}}